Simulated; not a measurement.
{"material": "amorphous SiO₂/largely crystalline HfO₂ with an oxide layer of 50% Dy and 50% Zr, at 10.9×10¹⁴ cations/cm²", "family": "thinner and thicker dipole layers between amorphous silica and largely crystalline hafnia", "design": {"dopant": "Dy", "codopant": "Zr", "share": 50, "cations": 12}, "added_cations_1e14_per_cm2": {"Dy": 5.44, "Zr": 5.44}, "method": "Learned potentials made this structure. NEP89 quenched the two films, and PET-MAD relaxed them, and then, with every mass set to 25 u, melted the middle of the stack at 5000 K, held it at 3200 K for 4.5 ps, cooled it to 1400 K in 9 ps and then to 100 K, and relaxed it. r²SCAN in our DFT code at 500 eV (PAW, Γ point, dipole correction) then relaxed it for up to 12 steps, towards 0.12 eV/Å. Atoms tagged 0 stayed where the potentials put them, and those tagged 2 moved as one body. The undoped stacks' and crystalline oxides' values were calculated beforehand in our DFT code, with the same PAW files. A threshold shift is the vacuum step of a blank, which is the same stack with a layer of HfO₂, less this stack's. The learned potential is poor for open 4f shells, so it melted Y in place of Dy, and only the DFT relaxation tells the two apart. There Dy is trivalent, with its 4f electrons held in the core, so their levels are left out of the gap. The blank's layer has as many cations as this one. What HSE06 adds to the blank is taken from a blank with eight. No cell was tested for whether bonds still join the silica to the hafnia.", "check_against_measurements": "At this dose the method failed its check. With La, Al and Y, mean shifts from the blank were 0.37 V off, where predicting no shift gives 0.29, though the three came out in the measured order. From the stack with no layer, which wasn't the check's zero, they were 0.20 V off. The measured values were interpolated or scaled from other doses, and the other elements and quantities are unchecked at this one. Measured with Dy alone, in other stacks: about −0.25 V from a 1 nm cap, of which an unknown share reached the interface (Van Elshocht et al., Journal of Vacuum Science and Technology B 27, 209, 2009). No measured shift was compared for Zr.", "limits": "There is no silicon channel, gate metal or fixed charge, and the layer was put at the interface by hand. The potentials have no explicit long-range electrostatics. PET-MAD's energies favour large dipoles more than r²SCAN's do, so it probably exaggerates differences between layers. The slab's free faces can set its gap. The melt's height is fixed by an assumed volume for each oxide, which the added thickness mostly repeats.", "note": "This is one small glass. Its step scatters from glass to glass by 0.6 to 1.2 V, depending on the layer, so only the mean of many is a prediction. A state's shares are as our DFT code divides it among the atoms, and another division would give other shares.", "caution": "Some of these results are doubtful; see the notes after them.", "zero_of_the_shifts": "The blank only adds HfO₂ to HfO₂, which should shift nothing, yet its vacuum step lies 0.41 ± 0.05 V from that of the stack with no layer, for an unknown cause. So the zero of these shifts is unsure by about that much, and those from the blank were mostly more negative than the measured ones. This layer's mean shift is negative from the blank and positive from the stack with no layer, so the calculation doesn't show which way it moves a threshold.", "threshold_shift_of_all_cells_V": {"mean": -0.297, "standard_error": 0.068, "cells": 128, "mean_from_the_stack_with_no_layer": 0.113}, "r2SCAN": {"vacuum_step_hafnia_less_silica_eV": -1.829, "slab_gap_eV": 3.788, "highest_filled_state_shares": {"O": 0.95, "Si": 0.0, "Hf": 0.04, "Dy": 0.01, "Zr": 0.0}, "lowest_empty_state_shares": {"O": 0.44, "Si": 0.0, "Hf": 0.56, "Dy": 0.0, "Zr": 0.0}, "threshold_shift_V": -0.054, "largest_force_left_eV_per_angstrom": 0.067, "dopants": {"Dy": {"effective_coordination_number": 5.21, "oxygen_bond_angstrom": 2.269, "share_of_its_oxygens_on_Si": 0.62, "share_of_its_oxygens_on_Hf": 0.25}, "Zr": {"effective_coordination_number": 5.09, "oxygen_bond_angstrom": 2.069, "share_of_its_oxygens_on_Si": 0.44, "share_of_its_oxygens_on_Hf": 0.37}}, "Si_O_Si_bridges": 38, "oxygens_on_one_Si": 20, "O_O_bonds": 0}, "structure_from_the_learned_potentials": {"cell_angstrom": [10.5, 10.5, 31.0], "elements": "O O O Si O O O Si Si Si O O O O Si O O O O O O O O O O Si Si O O O Si Si O Si O O Si O O O Si Si Si O Si O O Si O O O O O O O O Si O Si O O Si Si O Si O Si Si O Si O O O Hf O O Hf O O Hf O O O Hf O O Hf Hf Hf O O Hf Hf O O O Hf Hf O O O O O O O Hf O Hf Hf Hf O O O O O O O Hf O O Hf O O Hf O Hf O O O Hf Hf O Hf O O O O O O O O Hf Hf O O O O O O O O O O Dy O O O O Zr Zr O O O Dy Zr O O O O Zr Dy Zr Zr O Dy Dy Dy", "tags": "100111011010110110000010100110101110001000001010011100100010110000110111221221111112122221112211212222122111121212221111221121111111212112222121111111111111111111111111111111111", "positions_angstrom": [[6.875, 1.4, 11.639], [8.244, 7.063, 5.299], [1.873, 1.411, 7.118], [5.26, 2.811, 15.037], [2.99, 6.298, 12.81], [2.381, 6.364, 10.32], [1.326, 9.439, 7.387], [7.349, 5.476, 11.461], [0.187, 3.089, 9.475], [7.905, 9.722, 8.594], [6.487, 2.333, 14.089], [9.821, 8.393, 6.577], [8.958, 10.315, 12.071], [1.088, 8.222, 11.835], [4.308, 3.884, 6.508], [0.162, 2.177, 16.057], [3.968, 2.859, 14.037], [9.495, 9.501, 8.924], [7.973, 9.884, 5.384], [5.726, 4.216, 5.784], [7.394, 2.097, 5.651], [3.8, 10.243, 7.612], [8.74, 2.747, 12.943], [7.485, 3.846, 7.701], [7.432, 5.558, 9.819], [7.238, 3.66, 6.088], [0.405, 1.994, 6.868], [10.467, 2.282, 10.84], [6.299, 6.605, 12.127], [1.698, 5.361, 7.854], [1.587, 6.342, 15.155], [2.68, 9.256, 8.235], [1.791, 3.434, 9.36], [2.076, 9.556, 11.304], [6.595, 4.062, 12.036], [7.784, 0.582, 7.714], [1.443, 4.853, 6.324], [3.001, 4.612, 5.813], [10.345, 10.448, 17.015], [8.394, 4.509, 5.309], [8.338, 4.94, 8.559], [3.43, 1.327, 7.508], [1.965, 6.646, 8.793], [0.536, 7.417, 8.85], [7.431, 10.367, 11.503], [4.382, 4.26, 8.111], [9.609, 4.316, 9.429], [0.031, 8.687, 7.98], [7.431, 8.528, 7.556], [2.179, 9.768, 9.713], [1.611, 0.317, 12.121], [0.902, 6.145, 16.688], [0.649, 3.451, 6.231], [0.347, 5.81, 5.52], [7.163, 9.888, 9.978], [4.195, 2.248, 6.42], [9.213, 5.822, 5.835], [9.158, 5.789, 7.462], [6.443, 7.99, 13.093], [9.852, 1.128, 5.987], [1.916, 7.953, 15.112], [0.526, 0.594, 15.713], [8.248, 0.815, 6.16], [3.086, 7.684, 8.175], [8.273, 8.459, 6.141], [10.147, 2.132, 8.263], [2.487, 7.248, 11.686], [3.475, 3.459, 9.356], [3.798, 1.894, 8.98], [7.164, 2.612, 12.654], [3.404, 8.634, 11.631], [3.959, 3.941, 10.794], [9.139, 0.999, 23.425], [5.215, 9.835, 24.126], [2.967, 2.11, 20.989], [3.941, 2.693, 25.323], [5.414, 6.156, 23.813], [0.924, 8.798, 21.77], [9.408, 7.957, 23.013], [2.161, 3.95, 21.728], [2.026, 6.165, 22.257], [7.524, 4.632, 20.478], [9.916, 4.147, 18.109], [2.834, 7.718, 25.07], [7.257, 6.087, 17.066], [1.047, 4.369, 23.63], [5.308, 2.622, 23.783], [7.768, 0.956, 24.961], [0.377, 6.365, 23.613], [4.99, 7.399, 16.785], [6.588, 0.49, 19.983], [1.042, 0.387, 20.646], [2.594, 4.372, 24.933], [3.395, 9.673, 25.518], [8.934, 3.75, 23.041], [7.084, 7.012, 22.759], [10.476, 2.567, 23.89], [3.183, 2.649, 19.016], [6.014, 8.104, 24.615], [6.863, 5.943, 25.311], [3.801, 4.276, 23.288], [6.329, 4.341, 23.406], [5.032, 6.074, 21.709], [8.728, 9.477, 24.924], [1.14, 8.313, 24.16], [1.499, 5.342, 18.615], [2.823, 10.092, 21.136], [6.211, 7.702, 21.046], [9.334, 4.186, 21.066], [7.99, 7.577, 24.485], [0.635, 2.408, 21.941], [9.137, 2.626, 25.443], [5.541, 2.484, 21.546], [1.464, 2.702, 25.495], [1.565, 6.127, 25.374], [1.118, 0.71, 23.955], [5.685, 9.516, 22.073], [9.807, 7.887, 20.643], [9.453, 10.218, 21.421], [4.297, 0.96, 19.007], [10.226, 9.806, 23.362], [3.868, 7.746, 23.412], [5.59, 6.263, 19.262], [4.607, 0.612, 21.018], [6.152, 0.013, 25.701], [5.564, 4.509, 20.51], [1.165, 1.551, 19.045], [4.428, 8.428, 20.262], [8.956, 2.208, 20.289], [2.749, 7.902, 21.51], [3.892, 7.611, 18.516], [10.179, 6.759, 18.853], [7.901, 4.269, 24.808], [2.82, 8.952, 17.533], [6.432, 0.894, 23.396], [9.912, 6.024, 21.651], [9.304, 7.77, 16.202], [6.662, 2.708, 25.291], [9.293, 6.002, 24.821], [3.818, 0.896, 23.447], [4.02, 5.984, 25.332], [7.894, 0.996, 21.355], [2.694, 1.092, 25.094], [0.805, 4.358, 20.27], [0.748, 3.02, 13.562], [2.552, 5.086, 14.985], [7.885, 7.92, 13.869], [6.047, 9.878, 16.875], [9.079, 4.664, 15.359], [8.77, 5.534, 12.194], [0.359, 6.271, 14.027], [0.279, 9.409, 19.46], [2.139, 3.574, 17.605], [2.181, 2.99, 15.399], [5.475, 4.352, 15.516], [7.968, 1.725, 17.657], [3.361, 5.792, 17.789], [5.192, 3.579, 18.59], [9.874, 2.137, 17.988], [6.123, 1.042, 17.866], [7.921, 8.137, 20.211], [4.953, 1.865, 16.301], [3.322, 4.427, 20.112], [4.268, 4.641, 12.739], [5.349, 5.318, 17.314], [6.422, 9.367, 12.268], [5.387, 8.13, 14.306], [2.197, 7.105, 19.662], [10.334, 0.025, 14.346], [9.215, 5.8, 17.015], [7.008, 8.09, 16.053], [10.418, 1.367, 12.541], [9.816, 4.488, 13.613], [2.15, 0.556, 15.536], [3.716, 9.203, 15.607], [0.599, 8.484, 17.553], [10.011, 8.374, 13.756]]}, "structure_after_r2SCAN": {"cell_angstrom": [10.5, 10.5, 31.0], "elements": "O O O Si O O O Si Si Si O O O O Si O O O O O O O O O O Si Si O O O Si Si O Si O O Si O O O Si Si Si O Si O O Si O O O O O O O O Si O Si O O Si Si O Si O Si Si O Si O O O Hf O O Hf O O Hf O O O Hf O O Hf Hf Hf O O Hf Hf O O O Hf Hf O O O O O O O Hf O Hf Hf Hf O O O O O O O Hf O O Hf O O Hf O Hf O O O Hf Hf O Hf O O O O O O O O Hf Hf O O O O O O O O O O Dy O O O O Zr Zr O O O Dy Zr O O O O Zr Dy Zr Zr O Dy Dy Dy", "tags": "100111011010110110000010100110101110001000001010011100100010110000110111221221111112122221112211212222122111121212221111221121111111212112222121111111111111111111111111111111111", "positions_angstrom": [[6.904, 1.35, 11.452], [8.244, 7.063, 5.299], [1.873, 1.411, 7.118], [5.437, 2.337, 14.881], [3.281, 6.239, 12.754], [2.424, 6.304, 10.294], [1.326, 9.439, 7.387], [7.452, 5.402, 11.465], [0.219, 3.081, 9.463], [7.905, 9.722, 8.594], [6.713, 1.983, 13.959], [9.821, 8.393, 6.577], [8.994, 10.296, 11.896], [1.319, 8.135, 11.9], [4.308, 3.884, 6.508], [0.372, 1.668, 15.866], [4.147, 2.425, 13.892], [9.495, 9.501, 8.924], [7.973, 9.884, 5.384], [5.726, 4.216, 5.784], [7.394, 2.097, 5.651], [3.8, 10.243, 7.612], [8.875, 2.572, 12.769], [7.485, 3.846, 7.701], [7.454, 5.523, 9.828], [7.238, 3.66, 6.088], [0.405, 1.994, 6.868], [10.578, 2.223, 10.808], [6.438, 6.547, 12.093], [1.698, 5.361, 7.854], [1.896, 5.942, 14.983], [2.68, 9.256, 8.235], [1.812, 3.461, 9.356], [2.257, 9.471, 11.301], [6.718, 3.976, 12.065], [7.784, 0.582, 7.714], [1.443, 4.853, 6.324], [3.001, 4.612, 5.813], [10.652, 9.9, 16.8], [8.394, 4.509, 5.309], [8.338, 4.94, 8.559], [3.43, 1.327, 7.508], [1.965, 6.646, 8.793], [0.536, 7.417, 8.85], [7.443, 10.305, 11.436], [4.382, 4.26, 8.111], [9.62, 4.295, 9.427], [0.031, 8.687, 7.98], [7.431, 8.528, 7.556], [2.196, 9.726, 9.719], [1.843, 0.268, 12.088], [1.192, 5.584, 16.483], [0.649, 3.451, 6.231], [0.347, 5.81, 5.52], [7.106, 9.753, 9.953], [4.195, 2.248, 6.42], [9.213, 5.822, 5.835], [9.158, 5.789, 7.462], [6.586, 7.895, 13.068], [9.852, 1.128, 5.987], [2.171, 7.55, 15.117], [0.788, 0.111, 15.513], [8.248, 0.815, 6.16], [3.086, 7.684, 8.175], [8.273, 8.459, 6.141], [10.147, 2.132, 8.263], [2.708, 7.166, 11.644], [3.496, 3.457, 9.365], [3.798, 1.894, 8.98], [7.293, 2.471, 12.536], [3.61, 8.554, 11.498], [3.999, 3.895, 10.811], [9.297, 0.31, 23.236], [5.374, 9.146, 23.937], [3.107, 1.406, 20.782], [4.1, 2.004, 25.135], [5.573, 5.467, 23.624], [1.113, 8.155, 21.599], [9.577, 7.27, 22.829], [2.341, 3.294, 21.536], [2.185, 5.493, 22.071], [7.714, 3.932, 20.298], [10.148, 3.583, 17.874], [2.993, 7.029, 24.881], [7.523, 5.561, 16.934], [1.205, 3.68, 23.442], [5.467, 1.934, 23.594], [7.927, 0.267, 24.773], [0.536, 5.676, 23.424], [5.277, 6.811, 16.702], [6.8, -0.111, 19.83], [1.274, -0.209, 20.491], [2.753, 3.682, 24.744], [3.554, 8.984, 25.33], [9.099, 3.06, 22.837], [7.257, 6.308, 22.574], [10.635, 1.878, 23.701], [3.356, 1.986, 18.825], [6.173, 7.415, 24.426], [7.022, 5.254, 25.122], [3.96, 3.587, 23.099], [6.488, 3.652, 23.218], [5.196, 5.388, 21.542], [8.887, 8.788, 24.735], [1.299, 7.624, 23.972], [1.734, 4.738, 18.416], [3.023, 9.413, 20.938], [6.413, 7.002, 20.862], [9.528, 3.548, 20.881], [8.148, 6.888, 24.296], [0.834, 1.737, 21.763], [9.296, 1.937, 25.254], [5.67, 1.83, 21.373], [1.622, 2.013, 25.307], [1.724, 5.438, 25.186], [1.277, 0.021, 23.766], [5.881, 8.825, 21.9], [10.011, 7.284, 20.432], [9.624, 9.524, 21.233], [4.509, 0.336, 18.835], [10.385, 9.117, 23.173], [4.027, 7.057, 23.223], [5.836, 5.623, 19.154], [4.803, -0.075, 20.831], [6.311, -0.676, 25.512], [5.748, 3.8, 20.39], [1.392, 0.934, 18.858], [4.64, 7.778, 20.114], [9.208, 1.548, 20.112], [2.934, 7.244, 21.329], [4.123, 7.008, 18.353], [10.423, 6.19, 18.638], [8.059, 3.58, 24.62], [3.097, 8.44, 17.483], [6.59, 0.205, 23.208], [10.09, 5.377, 21.428], [9.574, 7.268, 16.006], [6.821, 2.019, 25.103], [9.452, 5.313, 24.632], [3.977, 0.207, 23.259], [4.178, 5.295, 25.144], [8.133, 0.348, 21.181], [2.853, 0.403, 24.905], [1.015, 3.711, 20.056], [0.91, 2.739, 13.455], [2.88, 4.697, 14.714], [8.032, 7.773, 13.819], [6.189, 9.377, 16.804], [9.332, 4.278, 15.135], [8.902, 5.456, 12.148], [0.683, 5.907, 13.85], [0.49, 8.82, 19.286], [2.361, 2.977, 17.409], [2.342, 2.587, 15.187], [5.642, 3.868, 15.396], [8.227, 1.132, 17.516], [3.623, 5.176, 17.631], [5.469, 2.909, 18.434], [10.128, 1.567, 17.801], [6.34, 0.577, 17.737], [8.116, 7.476, 20.018], [5.189, 1.311, 16.097], [3.552, 3.734, 19.943], [4.369, 4.431, 12.812], [5.64, 4.746, 17.225], [6.525, 9.329, 12.342], [5.556, 7.905, 14.305], [2.414, 6.469, 19.486], [10.587, -0.401, 14.138], [9.468, 5.292, 16.85], [7.212, 7.627, 15.983], [10.531, 1.115, 12.402], [10.026, 4.222, 13.377], [2.416, 0.134, 15.376], [3.977, 8.93, 15.59], [0.897, 7.941, 17.376], [10.19, 7.93, 13.79]]}, "notes_on_the_results": {"known_limit": "Where our DFT code holds a lanthanide's 4f shell in the core, it uses pslibrary's PAW files with an added f projector. That projector was set by agreement with VASP, so a repeat in VASP isn't wholly independent. "}, "run_times": ["melt and quench of 2 cells with the learned potential PET-MAD, 64 runs (177 atoms): 2,281 to 5,021 s each on 4 vCPUs (AMD EPYC, Intel Xeon).", "r²SCAN relaxation in our DFT code, 128 runs (177 atoms): 111 to 1,542 s each on 16 vCPUs (AMD EPYC, Intel Xeon).", "HSE06 single point in our DFT code, 4 runs (177 atoms): 526 to 774 s each on 16 vCPUs (AMD EPYC)."]}